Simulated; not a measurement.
{"formula": "Sr3MgIrO6", "space_group": "R-3c", "property": "magnetic ground state among collinear orders", "method": {"name": "r²SCAN", "program": "The DFT code, and the DFT code for spin–orbit coupling, in r²SCAN's locally collinear form", "known_error": "On insulators without a U in our tests, it told rightly whether a magnet has a net moment or is an antiferromagnet in 124 of 135, missed measured ordered moments by 0.4 μB on average, and gave an order to 9 of 22 that really have none."}, "notes": ["The moments are spins alone, and a site's is that within a sphere whose radius is about 0.4 of its atom's shortest bond. That holds only a third to three quarters of a 4d or 5d ion's spin.", "The values with spin–orbit coupling rest on a further run, with no atom moved and the spins started along c. All the others leave it out.", "The ground state's two gaps alone don't show whether spin–orbit coupling has inverted the bands.", "The magnetic orders were compared without spin–orbit coupling, which is strong on Ir, and can change which is lowest."], "caution": "Some of these results are doubtful; see the notes after them.", "values": {"magnetic_order": "ferromagnetic", "kind_of_order_is_decided_in_this_method": false, "net_moment_μB_per_formula_unit": 1.0, "magnetisation_T": 0.078, "site_moments_μB": {"Ir": 0.47, "O": [0.07, 0.01]}, "with_spin_orbit": {"sizes_of_spin_moments_μB": {"Ir": 0.12}, "net_spin_moment_μB_per_formula_unit": 0.23}, "without_it_on_the_same_k_points": {"sizes_of_spin_moments_μB": {"Ir": 0.47}, "net_spin_moment_μB_per_formula_unit": 1.0}, "list_of_orders_from_another_structure_or_filling": [{"order": "parallel spins", "energy_meV_per_magnetic_atom": 0}, {"order": "spins opposed in none of the Ir–Ir pairs at 5.54 Å, 2/3 at 5.86 Å and 2/3 at 6.68 Å", "energy_meV_per_magnetic_atom": 8.2}, {"order": "spins opposed in half of the Ir–Ir pairs at 5.54 Å, 1/6 at 5.86 Å and 1/3 at 6.68 Å", "energy_meV_per_magnetic_atom": 27}, {"order": "spins opposed in half of the Ir–Ir pairs at 5.54 Å, half at 5.86 Å and all at 6.68 Å", "energy_meV_per_magnetic_atom": 28}, {"order": "spins opposed in all of the Ir–Ir pairs at 5.54 Å, 1/3 at 5.86 Å and 2/3 at 6.68 Å (0.3 μB on Ir)", "energy_meV_per_magnetic_atom": 50}]}, "structure": {"cell": {"a": 9.643, "c": 11.097}, "sites": [["Sr", "18e", 0.3649, 0, 0.25], ["Mg", "6a", 0, 0, 0.25], ["Ir", "6b", 0, 0, 0], ["O", "36f", 0.0205, 0.1718, 0.3847]], "relaxed_in": "r²SCAN", "starting_structure": "a calculated one from the Materials Project"}, "ground_state": {"method": "r²SCAN", "program": "The DFT code, and the DFT code for spin–orbit coupling, in r²SCAN's locally collinear form", "energy_above_hull_meV_per_atom": 0}, "notes_on_the_results": {"notes": ["By their coarse meshes of k-points, the list's energies can be several meV off.", "The runs in the list of orders had another structure, spin state or filling of the orbitals than the ground state, so their energies don't measure the coupling of its spins.", "The magnetic order is undecided, since the lowest states are too close to rank with confidence. One of them has opposed spins and no net moment, and the values are for another.", "This is the lowest state found from ten collinear starts. The list's distances and energies, per Ir, are from rougher runs with fewer k-points, on the structure to which parallel spins first relaxed. With the two compared states relaxed and with the full k-points, the best other state lies 3.5 meV per Ir higher. The list leaves out further states, from +30 up.", "Parallel spins gain 45 meV per Ir on leaving the crystal's symmetry, under which the electrons share a degenerate level's orbitals equally. That comes from filling some of those orbitals rather than others, together with the distortion, and mostly from the filling if the atoms hardly move.", "A distortion to a lower symmetry strains the crystal by up to 1.1% and shifts atoms by up to 0.05 Å, which is averaged out in the structure that is given. Before that averaging, Ir has 6 O (4 at 2.00 and 2 at 2.06 Å).", "Without a U, the gap in r²SCAN of a compound with moments on an open d shell can be several times too narrow.", "The two runs' gaps are 0.35 eV with the coupling and 0.10 eV without it. The gap with the coupling is given as it stands, so its difference from the ground state's own gap includes the change of PAW data. With the coupling, single spins ended up to 38° from their starting order and axis, so its changes include that.", "With spin–orbit coupling, Ir's spin density can point many ways within each atom, and r²SCAN has no unique form for that. The run with it takes the locally collinear form, which follows the spin's direction at each point. The gap and Ir's spin can depend strongly on that choice, and on the code. The projected form, which is the DFT code's default and takes only the spin along one axis, tends to give narrower gaps, and the multicollinear form wider ones. None is known to be the most accurate.", "The integral of the spin density's size, whatever its direction, is 1.01 μB per formula unit with the coupling and 1.08 without it."]}}